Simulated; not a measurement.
{"formula": "Tl2TeI6", "space_group": "P2_1/c", "property": "relaxed structure and ground state", "method": {"name": "revPBE", "program": "dft", "in_general": "The crystal is relaxed with density functional theory in a plane-wave PAW code, using revPBE, a GGA functional, with spin. DFT starts from a learned potential's guess (PET-MAD or PET-OMat) where that lies near the starting structure, and from the starting structure too where the guess goes far. A few collinear magnetic orders are tried wherever a moment survives, and the relaxation keeps the starting symmetry unless such an order lowers it. All this is at 0 K, for perfectly ordered crystals, without zero-point energy, spin–orbit coupling, a Hubbard U or long-range dispersion forces.", "caveats": ["Spin–orbit coupling, which is left out, may narrow this gap. In our tests on 202 insulators with thallium, pooled over methods from PBE and r²SCAN to hybrids and G₀W₀, it took 0.15 eV off the gap in the median, and up to 1.0."]}, "structure": {"cell": {"a": 8.334, "b": 10.055, "c": 14.709, "beta": 126.02}, "sites": [["Tl", "4e", 0.2917, 0.1405, 0.7949], ["Te", "2a", 0, 0, 0], ["I", "4e", 0.1568, 0.0078, 0.2434], ["I", "4e", 0.2066, 0.7401, 0.0368], ["I", "4e", 0.3593, 0.1525, 0.058]], "relaxed_in": "revPBE", "starting_structure": "a measured one from the Crystallography Open Database", "before_relaxation": {"space_group": "P2_1/c", "cell": {"a": 7.765, "b": 8.174, "c": 13.756, "beta": 124.2}, "sites": [["Tl", "4e", 0.2902, 0.0815, 0.7551], ["Te", "2a", 0, 0, 0], ["I", "4e", 0.1817, 0.0024, 0.2526], ["I", "4e", 0.2366, 0.7084, 0.025], ["I", "4e", 0.3555, 0.1926, 0.0439]]}}, "values": {"volume_Å3_per_atom": 55.39, "density_g_per_cm3": 4.32, "formation_energy_eV_per_atom": -0.405, "band_gap_eV": 1.93, "least_direct_gap_eV": 1.93, "magnetic_order": "none"}, "measured": ["Measured at an unlisted temperature: a = 7.765 Å, b = 8.174 Å, c = 13.756 Å and β = 124.20° (Journal of Alloys and Compounds 367, 115, 2004; COD 1533514). The relaxed volume is 38.0% larger. In the measured cell, the relaxed fractional coordinates put the farthest atom 0.72 Å from its measured place. One Te atom's 6 nearest I in the measured crystal lie at a mean of 2.92 Å, and in the relaxed one the same atoms lie at a mean of 3.00 Å. Either the calculation or the measurement may be at fault, since published coordinates are often much less sure than the cell."], "notes_on_the_results": {"notes": ["Relaxed Tl₂TeI₆: space group P2_1/c, 18 atoms in the primitive cell, 55.39 Å³ per atom, 4.32 g/cm³", "Neighbours: Tl has 7 I (5 at 3.57 to 3.80 and 2 at 4.27 to 4.37 Å) [2 more I at 5.14 to 5.17 Å]. Te has 6 I (2 at 3.00 and 4 at 3.01 Å) [TeI₆ octahedron]. I1 has 1 Te at 3.01 Å and 2 Tl at 3.65 and 3.75 Å. I2 has 1 Te at 3.00 Å and 2 Tl at 3.59 and 4.27 Å. I3 has 1 Te at 3.01 Å and 2 Tl at 3.57 and 3.80 Å.", "DFT ends in this structure both from the starting structure and from a learned potential's guess.", "Formation energy: −0.405 eV per atom, from hcp Tl (space group P6_3/mmc), trigonal Te (space group P3_121) and solid I₂ (space group Cmce).", "Magnetism: no moments survive from a start with parallel spins.", "Band gap (revPBE): 1.93 eV, direct, at the zone-boundary point k = (0.5, 0, −1). The valence bands are as high at a point near k = (0.33, 0.25, −0.83), to within 0.01 eV. Spin–orbit coupling, which is left out, may narrow this gap. In our tests on 202 insulators with thallium, pooled over methods from PBE and r²SCAN to hybrids and G₀W₀, it took 0.15 eV off the gap in the median, and up to 1.0. Here k is in the reciprocal axes of the conventional cell."]}, "run_times": {"this_calculation": ["revPBE single point, 2 runs (18 atoms, spin-polarised): 36 s (12 k-points) and 44 s (18 k-points) on 4 vCPUs (AMD EPYC).", "revPBE relaxation, 3 runs (18 atoms): from 25 s (8 k-points, 2 steps) to 2.5 min (12 k-points, 14 steps) on 4 vCPUs (AMD EPYC), summing to 4.0 min.", "revPBE relaxation, 2 runs (18 atoms, 2 steps): 7 s (12 k-points) and 18 s (54 k-points) on 16 vCPUs (Intel Xeon).", "revPBE single point with band energies, 2 runs (18 atoms, 12 k-points): 15 s (bands at 41 k-points) and 50 s (bands at 32 k-points) on 16 vCPUs (Intel Xeon).", "Together these used 45 vCPU-minutes."]}}